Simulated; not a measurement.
{"formula": "NaAgRuCl6", "space_group": "P-31c", "property": "magnetic ground state among collinear orders", "method": {"name": "r²SCAN", "program": "dft", "known_error": "On insulators without a U in our tests, it told rightly whether a magnet has a net moment or is an antiferromagnet in 124 of 135, missed measured ordered moments by 0.4 μB on average, and gave an order to 9 of 22 that really have none. Its competing phases and elements may have used any of our builds. Put on one zero, their energies agreed within 0.13 meV per atom in nine of ten, but about one magnetic run in fifty ended in another state."}, "notes": ["The moments are spins alone, and a site's is that within a sphere whose radius is about 0.4 of its atom's shortest bond. That holds only a third to three quarters of a 4d or 5d ion's spin."], "caution": "Some of these results are doubtful; see the notes after them.", "values": {"magnetic_order": "antiferromagnetic", "kind_of_order_is_decided_in_this_method": false, "net_moment_μB_per_formula_unit": 0.0, "site_moments_μB": {"Ru": [1.32, -1.32], "Cl": [0.04, -0.04]}, "list_of_orders": [{"order": "the ground state's order (spins opposed in none of the Ru–Ru pairs at 6.56 Å, all at 6.78 Å and all at 6.80 Å)", "energy_meV_per_magnetic_atom": -0.5}, {"order": "spins opposed in 2/3 of the Ru–Ru pairs at 6.56 Å, all at 6.78 Å and half at 6.80 Å", "energy_meV_per_magnetic_atom": -0.1}, {"order": "parallel spins", "energy_meV_per_magnetic_atom": 0}, {"order": "spins opposed in 2/3 of the Ru–Ru pairs at 6.56 Å, half at 6.78 Å and all at 6.80 Å", "energy_meV_per_magnetic_atom": 0.1}]}, "structure": {"cell": {"a": 6.558, "c": 11.309}, "sites": [["Na", "2c", "1/3", "2/3", 0.25], ["Ag", "2b", 0, 0, 0], ["Ru", "2d", "2/3", "1/3", 0.25], ["Cl", "12i", 0.0437, 0.374, 0.629]], "relaxed_in": "r²SCAN", "starting_structure": "a calculated one from the Alexandria database"}, "ground_state": {"method": "r²SCAN", "program": "dft", "energy_above_hull_meV_per_atom": 19}, "notes_on_the_results": {"notes": ["By their coarse meshes of k-points, the list's energies can be several meV off.", "The magnetic order is undecided, since the lowest states are too close to rank with confidence. One of them has a net moment of 2.0 μB per formula unit, and the values are for another. Spins are parallel out to 6.56 Å, and opposed in all of the Ru–Ru pairs at 6.81 Å and in all at 9.45 Å. The spins form alternating (001) layers, 5.7 Å apart. With its spins parallel, the net moment is 2.00 μB per formula unit, which counts the spin outside the spheres too.", "This is the lowest state found from 19 collinear starts. The list's distances and energies, per Ru, are from rougher runs with fewer k-points, on one structure close to the final one. With the two compared states relaxed and with the full k-points, this state lies 0.5 meV per Ru below parallel spins. The list leaves out further states, from +0.7 up.", "The starting structure's symmetry leaves electrons in a partly filled degenerate level, so strains that split it were tried too, and led to this state. Parallel spins weren't found with the same distortion, so the small difference between the two may hold more than a coupling of the spins.", "A distortion to a lower symmetry strains the crystal by up to 0.5% and shifts atoms by up to 0.04 Å, which is averaged out in the structure that is given.", "Without a U, the gap in r²SCAN of a compound with moments on an open d shell can be several times too narrow.", "The ground state leaves out spin–orbit coupling, which is strong on Ru, and can change or remove the moments, and with them the order and any gap."]}}